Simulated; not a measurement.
{"formula": "Cu6AuIn", "space_group": "P-6m2", "property": "relaxed structure and formation energy", "method": {"name": "r²SCAN", "program": "dft", "known_error": "On alloys and other crystals with few anions or none in our tests, it missed measured formation enthalpies by 0.05 eV per atom and volumes by 1.5% on average. Its competing phases and elements may have used any of our builds. Put on one zero, their energies agreed within 0.13 meV per atom in nine of ten, but about one magnetic run in fifty ended in another state."}, "notes": ["A learned potential took the relaxation's first steps, and DFT finished it. No distortion of lower symmetry was looked for, except any that an order of spins or orbitals brings, so the crystal may be unstable against one.", "The values with spin–orbit coupling rest on a further run, with no atom moved. All the others leave it out.", "The hull is built from a list of measured and predicted phases of these elements, in the same method. Most of those were relaxed by a learned potential and then loosely by DFT, which in a few left the potential's cell as it was.", "In our tests the cohesive energies of 22 transition metals missed by 0.4 eV per atom on average, and a compound carries its elements' errors in proportion.", "The states at the Fermi level are averaged over about 0.1 eV.", "A label such as Cu1 counts that element's sites, in the structure's order.", "The formation energy is relative to fcc Cu, fcc Au and tetragonal In.", "Our list of phases has no other structure of this formula, so none was compared."], "values": {"formation_energy_eV_per_atom": -0.019, "energy_above_hull_meV_per_atom": 51, "cohesive_energy_eV_per_atom": 3.67, "band_gap_eV": 0.0, "states_at_fermi_level_per_eV_per_atom": 0.25, "unenhanced_sommerfeld_coefficient_mJ_per_K2_per_mol_of_atoms": 0.59, "density_g_per_cm3": 10.74, "volume_Å3_per_atom": 13.4, "magnetic_order": "none", "formation_energy_with_spin_orbit_eV_per_atom": -0.025, "band_gap_with_spin_orbit_eV": 0.0, "states_at_fermi_level_with_spin_orbit_per_eV_per_atom": 0.25, "dimensions_of_bonding": 3, "is_polar": false, "nearest_neighbours_Å": {"Cu–Cu": 2.54, "Cu–Au": 2.68, "Cu–In": 2.68}, "neighbours": {"Cu1": "8 Cu (2 at 2.54, 4 at 2.61 and 2 at 2.82 Å), 2 Au at 2.68 Å and 2 In at 2.70 Å [anticuboctahedron]", "Cu2": "8 Cu (2 at 2.56, 4 at 2.61 and 2 at 2.80 Å), 2 In at 2.68 Å and 2 Au at 2.69 Å [anticuboctahedron]", "Au": "12 Cu (6 at 2.68 and 6 at 2.69 Å) [anticuboctahedron]", "In": "12 Cu (6 at 2.68 and 6 at 2.70 Å) [anticuboctahedron]"}, "shortest_distances_of_other_pairs_Å": {"Au–In": 3.77}, "lowest_mixture_of_other_formulas": [{"formula": "Cu", "share_of_atoms": 0.75}, {"formula": "AuIn", "space_group": "Cmcm", "share_of_atoms": 0.25, "formation_energy_eV_per_atom": -0.28, "structure_is_from": "our own calculations"}], "energy_above_that_mixture_meV_per_atom": 51}, "structure": {"cell": {"a": 5.359, "c": 4.31}, "sites": [["Cu", "3j", 0.5089, 0.4911, 0], ["Cu", "3k", 0.8261, 0.1739, 0.5], ["Au", "1a", 0, 0, 0], ["In", "1d", "1/3", "2/3", 0.5]], "relaxed_in": "r²SCAN", "before_relaxation": {"source": "a calculated one from the Alexandria database", "space_group": "P-6m2", "cell": {"a": 5.404, "c": 4.407}, "sites": [["Cu", "3j", 0.5081, 0.4919, 0], ["Cu", "3k", 0.8268, 0.1732, 0.5], ["Au", "1a", 0, 0, 0], ["In", "1d", "1/3", "2/3", 0.5]]}}, "notes_on_the_results": {"notes": ["The relaxed crystal is itself among the listed phases, one from Alexandria.", "No lower state came from starting with parallel spins."]}, "run_times": {"relaxation_and_ground_state": ["The learned potential PET-MAD, first guess at the structure, which DFT may not use (8 atoms): 13 s on 4 vCPUs (AMD EPYC).", "r²SCAN single point, 5 runs (8 atoms): from 7 s (392 k-points, light settings) to 15 s (972 k-points) on 4 vCPUs (AMD EPYC), summing to 56 s.", "r²SCAN relaxation (8 atoms, 441 k-points, 5 steps): 13 s on 4 vCPUs (AMD EPYC).", "r²SCAN single point with band energies (8 atoms, 576 k-points, bands at 166 k-points): 21 s on 4 vCPUs (AMD EPYC).", "r²SCAN single point with density of states (8 atoms, 252 k-points, 2,016-point k-mesh for the density of states): 20 s on 4 vCPUs (AMD EPYC).", "r²SCAN+SOC single point with density of states (8 atoms, 252 k-points, 2,016-point k-mesh for the density of states): 25 s on 16 vCPUs (AMD EPYC).", "Together these used 15 vCPU-minutes."]}}